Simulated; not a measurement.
{"formula": "Ca2ZnIn", "space_group": "P4/mmm", "property": "relaxed structure and formation energy", "method": {"name": "r²SCAN", "program": "dft", "known_error": "On alloys and other crystals with few anions or none in our tests, it missed measured formation enthalpies by 0.05 eV per atom and volumes by 1.5% on average. Its competing phases and elements may have used any of our builds. Put on one zero, their energies agreed within 0.13 meV per atom in nine of ten, but about one magnetic run in fifty ended in another state."}, "notes": ["A learned potential took the relaxation's first steps, and DFT finished it. No distortion of lower symmetry was looked for, except any that an order of spins or orbitals brings, so the crystal may be unstable against one.", "The hull is built from a list of measured and predicted phases of these elements, in the same method. Most of those were relaxed by a learned potential and then loosely by DFT, which in a few left the potential's cell as it was.", "The states at the Fermi level are averaged over about 0.1 eV.", "The formation energy is relative to fcc Ca, hcp Zn and tetragonal In."], "caution": "Some of these results are doubtful; see the notes after them.", "values": {"formation_energy_eV_per_atom": -0.408, "energy_above_hull_meV_per_atom": 33, "cohesive_energy_eV_per_atom": 2.42, "band_gap_eV": 0.0, "states_at_fermi_level_per_eV_per_atom": 0.4, "unenhanced_sommerfeld_coefficient_mJ_per_K2_per_mol_of_atoms": 0.95, "density_g_per_cm3": 4.07, "volume_Å3_per_atom": 26.56, "magnetic_order": "none", "dimensions_of_bonding": 3, "is_polar": false, "nearest_neighbours_Å": {"Ca–In": 3.26, "Ca–Zn": 3.26}, "neighbours": {"Ca": "4 Zn at 3.26 Å, 4 In at 3.26 Å and 6 Ca (2 at 3.69 and 4 at 3.79 Å)", "Zn": "8 Ca at 3.26 Å", "In": "8 Ca at 3.26 Å and 2 In at 3.69 Å"}, "shortest_distances_of_other_pairs_Å": {"Zn–Zn": 3.69, "Zn–In": 3.79}, "lowest_mixture_of_other_formulas": [{"formula": "Ca2In", "space_group": "Pnma", "share_of_atoms": 0.375, "formation_energy_eV_per_atom": -0.468, "structure_is_from": "the Materials Project"}, {"formula": "CaZn2", "space_group": "Imma", "share_of_atoms": 0.375, "formation_energy_eV_per_atom": -0.318, "structure_is_from": "the Materials Project"}, {"formula": "CaIn", "space_group": "I4/mmm", "share_of_atoms": 0.25, "formation_energy_eV_per_atom": -0.586, "structure_is_from": "the Materials Project"}], "energy_above_that_mixture_meV_per_atom": 33}, "structure": {"cell": {"a": 5.365, "c": 3.692}, "sites": [["Ca", "2e", 0, 0.5, 0.5], ["Zn", "1a", 0, 0, 0], ["In", "1c", 0.5, 0.5, 0]], "relaxed_in": "r²SCAN", "before_relaxation": {"source": "a calculated one from the Alexandria database", "space_group": "P4/mmm", "cell": {"a": 5.372, "c": 3.748}, "sites": [["Ca", "2e", 0, 0.5, 0.5], ["Zn", "1a", 0, 0, 0], ["In", "1c", 0.5, 0.5, 0]]}}, "notes_on_the_results": {"notes": ["Another structure of this formula, one from the Materials Project in space group Fm-3m, lies 4 meV per atom below the crystal, which counts as a tie, and has nearly the same volume.", "No lower state came from starting with parallel or opposed spins."]}, "run_times": {"relaxation_and_ground_state": ["The learned potential PET-MAD, first guess at the structure, which DFT may not use (4 atoms): 8 s on 4 vCPUs (AMD EPYC).", "r²SCAN single point, 10 runs: from 4 s (4 atoms, 300 k-points, light settings) to 46 s (4 atoms, 300 k-points, spin-polarised, light settings) on 4 vCPUs, summing to 2.5 min.", "r²SCAN relaxation (4 atoms, 350 k-points, 4 steps): 12 s on 4 vCPUs (Intel Xeon).", "r²SCAN relaxation (4 atoms, 1,944 k-points, 4 steps): 8 s on 16 vCPUs (AMD EPYC).", "r²SCAN single point with band energies (4 atoms, 432 k-points, bands at 213 k-points): 21 s on 4 vCPUs (Intel Xeon).", "Together these used 15 vCPU-minutes."]}}